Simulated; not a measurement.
{"formula": "NaMgHgSb", "space_group": "F-43m", "property": "spin–orbit splittings at the band edges", "method": {"name": "r²SCAN with spin–orbit coupling", "program": "dft", "known_error": "In our tests on 11 semiconductors with no atom heavier than tellurium, r²SCAN's split-off energies were typically 5% under the measured ones (in Carrier and Wei, arXiv:cond-mat/0403409), while its gaps are usually too narrow, and its spin splittings have had only one test against measurement (Sakano et al., arXiv:1205.3005)."}, "notes": ["The bands, and so the gap, were made self-consistent with spin–orbit coupling, with no atom moved.", "Coordinates of k are in the reciprocal axes of the conventional cell.", "The remaining notes are on the crystal's structure and ground state.", "With spin–orbit coupling a gap in r²SCAN is usually too narrow, so it needn't be nearer the real one than the gap without."], "caution": "Some of these results are doubtful; see the notes after them.", "values": {"r²SCAN_gap_without_the_coupling_eV": 0.53, "r²SCAN_gap_with_the_coupling_eV": 0.25, "valence_top_at": "near k = (0.38, 0.38, 0)", "conduction_bottom_at": "near k = (0.58, 0.5, 0.42)", "valence_spin_splitting_meV": 86, "conduction_spin_splitting_meV": 340}, "structure": {"cell": {"a": 7.268}, "sites": [["Na", "4a", 0, 0, 0], ["Mg", "4b", 0.5, 0.5, 0.5], ["Hg", "4c", 0.25, 0.25, 0.25], ["Sb", "4d", 0.75, 0.75, 0.75]], "relaxed_in": "r²SCAN", "starting_structure": "a calculated one from the Alexandria database"}, "ground_state": {"method": "r²SCAN", "program": "dft", "energy_above_hull_meV_per_atom": 127, "magnetic_order": "none"}, "notes_on_the_results": {"notes": ["In so narrow a gap the coupling may have inverted the bands, which this calculation doesn't check.", "Without the coupling, neither edge is a threefold level that lies clear of the other bands, so no split-off energy is given.", "Spins at the valence edge: the band's two branches lie 86 meV apart. The edge is a valley away from the k-points at which time reversal makes them meet, so it has no linear coefficient.", "Spins at the conduction edge: the band's two branches lie 339 meV apart. The edge lies 0.102 Å⁻¹ from L, where time reversal makes them meet, and 341 meV lower than the band there. That is more than the splitting, so the edge has been moved by something else, and no linear coefficient describes it. Close to L the band's branches part by 2αk, with α of 3.42 eV Å across [1 1 1] and next to nothing along it, which doesn't count as the edge's.", "The remaining notes are on the crystal's structure and ground state.", "Without spin–orbit coupling, a narrow gap in r²SCAN of a compound of Sb, Te, Hg or Tl can be too wide as well as too narrow."]}, "run_times": {"this_property": ["r²SCAN+SOC single point with band energies (4 atoms, 6×6×6 k-mesh, with a search for the band edges over many further k-points): 9 s on 16 vCPUs (Intel Xeon)."]}}